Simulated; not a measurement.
{"step": "SiHN(CH3)2* → SiN(CH3)2* + H*", "face": "NiSi(111)", "about": "Part of a network of reactions for the thermal atomic layer deposition of NiSi on itself. The slab was cut from the crystal at rev-vdW-DF2's lattice (a = 5.156, b = 3.364, c = 5.600 Å), and is 8.2 Å thick, with its lowest 57% of atoms held and Ni and Si outermost. In rev-vdW-DF2 it had the lowest surface energy, by only 1 to 3%, of 39 endings of 9 low-index faces that aren't polar, each in its smallest cell, at chemical potentials midway between those of the film's equilibria with its two neighbouring solids. In rev-vdW-DF2's tests of this slab with Cl, CO and an adatom, a finer k-mesh than the energies' moved an energy of adsorption by up to 0.01 eV (0.8%), a wider cell (where the site was the same) by 0.009 eV (0.7%), and more held layers by 0.03 eV (2.3%), where the percentages are of those energies' mean size.", "method": "Plane-wave PAW DFT in our DFT code. rev-vdW-DF2 made the structures and vibrations, from starts that learned potentials proposed, and r²SCAN+rVV10, optB88-vdW and RPBE are single points on those structures. optB88-vdW is close kin to rev-vdW-DF2, so their agreement shows little, and RPBE has no dispersion, so it binds large fragments too weakly. A star marks what is adsorbed. Each fragment is alone in its cell on a clean face, where a film that grows is crowded and rough. Energies are electronic, with no zero-point energy unless they say so. The slab is Ni42Si48, with its lowest 51 atoms held, in a cell of 1.16 nm² by 25 Å, with a dipole correction. Its k-mesh is 2×2 shifted for structures and 3×3 shifted for energies, which are extrapolated from a Gaussian smearing of 0.2 eV. Each energy had a search for lower electronic states. rev-vdW-DF2's also tested for a magnet, and the other methods have spin only where it found one. Wavenumbers are with the slab held still, so by the reduced mass the stretch of a bond to one of its atoms is too low, by up to about half where that atom is much the lighter. Reactants and products are each at their lowest found, and apart, from runs that aren't among those timed here. Atoms count as bonded within 1.22 times the sum of their covalent radii plus 0.1 Å, and hollows of different stacking aren't told apart.", "search": "The learned potential PET-MAD began 18 scans and 40 guesses with the bonds half made, and refined the lowest, which it also tried at 24 other places. Another learned potential climbed from 32 copies of the lowest tops. DFT tried 4 of the lowest paths, and a lower one may exist. Moves between sites and conformers are taken to be faster than the step. One calculator jumped between all these structures, which is the likely cause of any warning on its trajectory's energy.", "known_errors": ["Against 15 barriers of small molecules on Ru, Rh, Ir and NiAl, derived from measurements (three are those of functionals that match molecular beams, one of them RPBE), the mean absolute error was 0.41 eV (46% of the mean size) in rev-vdW-DF2, 0.50 (55%) in r²SCAN+rVV10, 0.35 (39%) in optB88-vdW and 0.16 (18%) in RPBE. On average rev-vdW-DF2 put the 7 from the gas 0.56 eV (77%) too low, the 5 splittings on the surface 0.29 eV (31%) too low and the 3 recombinations 0.28 eV (22%) too high. In rev-vdW-DF2, 29 differences between them of over 0.2 eV (0.87 on average) were 58% off, and 86% had the right sign. So rev-vdW-DF2 missed our pass mark (0.2 eV and 25%, with differences under 50% off and 85% right in sign). RPBE met it. Trends between faces are barely tested. No measured case had a halogen, a precursor or a large ligand, or was on Mo or a silicide.", "A random 162 steps were searched again on PET-MAD alone, about three times as hard and from another seed. In rev-vdW-DF2 its top was over 0.1 eV lower (about 14% of a typical barrier) in 24, and that much higher in 11. Only 10 of the lower ones were converged saddles that lead to the products, and those were at most 0.5 eV lower.", "As a test of the program alone, VASP made r²SCAN+rVV10 single points on the same structures for 1099 steps of smaller fragments without spin. Its barriers differed from our DFT code's by a mean 0.004 eV (0.6% of their mean size), and by at most 0.03."], "outcome": "The top is a saddle that was converged on DFT's forces, with a negative curvature along its mode. DFT relaxations from its two sides gave the structures before and after it. Those could stop at 0.05 eV/Å, so either may be a shelf and no true minimum.", "top_above_the_reactants_eV": {"rev-vdW-DF2": 0.65, "r²SCAN+rVV10": 0.64, "optB88-vdW": 0.78, "RPBE": 0.62, "range": "0.16 eV, 24% of their mean size (0.14 eV without RPBE)"}, "reaction_energy_eV": {"rev-vdW-DF2": -0.34, "r²SCAN+rVV10": -0.48, "optB88-vdW": -0.24, "RPBE": -0.44, "range": "0.24 eV, 64% of their mean size (0.24 eV without RPBE)", "signs": "agree"}, "rates": {"about": "By transition-state theory, at kT/h over the highest in free energy of the top and the two sides, with no tunnelling, diffusion or count of equivalent paths. Where two fragments meet, a constant is per site, and is to be multiplied by both coverages. The adsorbate's atoms vibrate harmonically on a rigid slab, with imaginary modes and those under 50 cm⁻¹ raised to that, which understates the entropy of what is loosely bound.", "°C": [200, 300, 400], "forward": {"rev-vdW-DF2_zero_point_change_to_the_top_eV": -0.08, "rev-vdW-DF2_prefactor_over_the_top_at_300_°C_per_s": "1.5e+13", "log10_rate_constant_per_s": {"rev-vdW-DF2": [7.0, 8.1, 8.9], "r²SCAN+rVV10": [7.1, 8.2, 9.0], "optB88-vdW": [5.7, 7.0, 8.0], "RPBE": [7.3, 8.4, 9.2], "range": [1.6, 1.4, 1.2], "range_without_RPBE": [1.4, 1.2, 1.0]}}, "backward": {"rev-vdW-DF2_zero_point_change_to_the_top_eV": -0.07, "rev-vdW-DF2_prefactor_over_the_top_at_300_°C_per_s": "1.1e+13", "log10_rate_constant_per_s": {"rev-vdW-DF2": [3.1, 4.9, 6.2], "r²SCAN+rVV10": [1.8, 3.8, 5.3], "optB88-vdW": [2.9, 4.7, 6.0], "RPBE": [2.4, 4.3, 5.7], "range": [1.3, 1.1, 0.9], "range_without_RPBE": [1.3, 1.1, 0.9]}}}, "in_rev-vdW-DF2": {"apart": {"SiHN(CH3)2*": "N to 1 Si; Si to 1 Ni and 2 Si", "SiN(CH3)2*": "N to 1 Si; Si to 3 Ni and 3 Si", "H*": "H to 1 Si"}, "along_the_path": {"before": {"eV_against_the_top_on_the_structures_mesh": -0.01, "parting_Si10–H11_Å": 1.72, "bonded": "N to 1 Si; Si to 2 Ni and 3 Si; H to 1 Ni"}, "top": {"eV_against_the_top_on_the_structures_mesh": 0.0, "parting_Si10–H11_Å": 2.09, "bonded": "N to 1 Si; Si to 3 Ni and 3 Si; H to 1 Ni"}, "after": {"eV_against_the_top_on_the_structures_mesh": -0.96, "parting_Si10–H11_Å": 4.52, "bonded": "N to 1 Si; Si to 3 Ni and 3 Si; H to 1 Si"}}, "at_the_top": {"bonds_to_the_slab_Å": {"N5–Si(s)": [2.05], "Si10–Si(s)": [2.29, 2.39, 2.61], "Si10–Ni(s)": [2.33, 2.41, 2.75], "H11–Ni(s)": [1.56]}, "own_bonds_Å": {"C1–N5": 1.48, "N5–C6": 1.49, "N5–Si10": 1.88}, "bader_charge_e": -0.36, "bader_charges_e": {"C1": 0.28, "N5": -1.48, "C6": 0.28, "Si10": 0.64}, "work_function_eV": {"clean": 4.92, "with_it": 3.99}, "d_band_centre_of_the_bonded_atoms_when_clean_eV": -2.14, "largest_move_of_a_slab_atom_Å": 0.45, "wavenumbers_cm-1": "292i 107 129 152 173 196 209 273 286 377 397 423 442 548 882 1001 1073 1096 1136 1196 1382 1408 1412 1423 1433 1441 1596 2920 2927 2993 3002 3004 3026", "structure_Å": "C1 0.00 0.00 2.46; H2 0.09 0.88 1.81; H3 -0.79 0.18 3.20; H4 0.96 -0.15 2.97; N5 -0.34 -1.21 1.66; C6 -0.61 -2.32 2.61; H7 -1.50 -2.09 3.21; H8 -0.77 -3.26 2.07; H9 0.26 -2.44 3.27; Si10 -1.59 -0.98 0.28; H11 -3.30 -0.55 1.40; Si(s) 0.93 -1.67 0.12; Ni(s) -0.45 -2.60 -1.63; Ni(s) -0.06 -0.02 -1.32; Si(s) -2.01 1.13 -0.77; Si(s) -2.46 -3.02 -0.28; Ni(s) -3.86 -0.62 -0.05"}}, "run_times": ["a search for a fragment's poses with the learned potential PET-MAD (101 atoms): 611 s on 16 vCPUs (AMD EPYC).", "a search for a step's saddles with the learned potential PET-MAD (101 atoms): 1,641 s on 16 vCPUs (AMD EPYC).", "rev-vdW-DF2 search for a saddle and its ends in our DFT code, with the learned potential PET-MAD choosing the steps, 2 runs (101 atoms): 550 to 1,183 s each on 16 vCPUs (AMD EPYC).", "rev-vdW-DF2 relaxation of a slab in our DFT code (90 atoms): 40 s on 16 vCPUs (AMD EPYC).", "rev-vdW-DF2 single point on a slab in our DFT code, with a search for lower electronic states, 3 runs (90 to 101 atoms): 27 to 447 s each on 16 vCPUs (AMD EPYC).", "r²SCAN+rVV10 single point on a slab in our DFT code, with a search for lower electronic states, 2 runs (90 to 101 atoms): 126 to 233 s each on 16 vCPUs (AMD EPYC).", "optB88-vdW single point on a slab in our DFT code, with a search for lower electronic states, 2 runs (90 to 101 atoms): 44 to 70 s each on 16 vCPUs (AMD EPYC).", "RPBE single point on a slab in our DFT code, with a search for lower electronic states, 2 runs (90 to 101 atoms): 29 to 58 s each on 16 vCPUs (AMD EPYC).", "searches for saddles and their ends with a learned potential, and not DFT (101 atoms): 16 s on one shared H100.", "rev-vdW-DF2 force constants of an adsorbate by finite differences in our DFT code, 2 runs (101 atoms): 648 to 784 s each on 16 vCPUs (AMD EPYC)."]}